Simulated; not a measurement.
{"formula": "RbTl3(SeO4)2", "space_group": "P-3m1", "property": "effective masses", "method": {"name": "r²SCAN without spin–orbit coupling or phonons, as the bare bands' conductivity masses, averaged over each edge's carriers at 300 K", "program": "The DFT code and BoltzTraP2 26.3.1", "known_error": "We have no test on bands as narrow as its holes', whose masses depend strongly on the functional, and whose real carriers often hop as small polarons, while in our tests the electrons' masses of 12 semiconductors were 8% off HSE06's."}, "notes": ["A carrier's mass is the harmonic mean over directions.", "The distance to the next band is the least at one k-point, among the states within 0.1 eV of the edge.", "Spin–orbit coupling on its heavy atoms can change the masses markedly.", "The remaining notes are on the crystal's structure and ground state.", "The gap in r²SCAN is typically 20 to 30% too narrow, by our tests.", "With spin–orbit coupling a gap in r²SCAN is usually too narrow, so it needn't be nearer the real one than the gap without."], "values": {"electron_mass_mₑ": 0.5, "electron_masses_by_direction_mₑ": {"in the ab plane": 0.56, "along c": 0.4}, "electron_density_of_states_mass_mₑ": 1.0, "effective_density_of_conduction_states_at_300_K_per_cm3": 2.7e+19, "conduction_bottom_at": "L", "distance_to_the_next_conduction_band_eV": 0.68, "hole_mass_mₑ": 3.2, "hole_masses_by_direction_mₑ": {"in the ab plane": 2.6, "along c": 6.4}, "hole_density_of_states_mass_mₑ": 6.6, "effective_density_of_valence_states_at_300_K_per_cm3": 4.2e+20, "valence_top_at": "H", "distance_to_the_next_valence_band_eV": 0.43}, "structure": {"cell": {"a": 6.117, "c": 8.295}, "sites": [["Rb", "1a", 0, 0, 0], ["Tl", "1b", 0, 0, 0.5], ["Tl", "2d", "1/3", "2/3", 0.199], ["Se", "2d", "1/3", "2/3", 0.6929], ["O", "2d", "1/3", "2/3", 0.4948], ["O", "6i", 0.1869, 0.8131, 0.7616]], "relaxed_in": "r²SCAN", "starting_structure": "a calculated one from the Alexandria database"}, "ground_state": {"method": "r²SCAN", "program": "dft", "energy_above_hull_meV_per_atom": 10, "magnetic_order": "none"}, "run_times": {"this_property": ["r²SCAN single point with band energies (14 atoms, 36 k-points, bands at 31 k-points): 20 s on 4 vCPUs (Intel Xeon).", "r²SCAN single point with band energies, 4 runs (14 atoms, 36 k-points): from 7 s (bands at 151 k-points) to 47 s (bands at 320 k-points) on 16 vCPUs (Intel Xeon), summing to 77 s.", "BoltzTraP2, band interpolation and Boltzmann transport (14 atoms, 4 bands, 302 irreducible k-points): 5 s on 4 vCPUs (AMD EPYC).", "Together these used 22 vCPU-minutes."]}}